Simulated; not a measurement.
{"formula": "WMoSe4", "space_group": "Cmm2", "property": "point defect", "of": {"defect": "Se on W's site"}, "method": {"name": "DD-RSH-CAM supercell at one k-point, with the atoms held where r²SCAN+rVV10 left them after a search in PBEsol, and corrected for its size", "program": "VASP 6.6.1, with our DFT code for the band gap and the permittivities, and pydefect 0.10.1 for the correction", "known_error": "This sort of defect wasn't checked systematically, but donors' levels deeper than 0.1 eV were 0.4 eV from measured ones on average, and anion vacancies' 0.2 eV."}, "notes": ["Charges from +2 to −4 were calculated, in a supercell of 48 atoms whose images lie 10.1 Å apart. There, at one mean-value k-point, away from Γ, VASP relaxed 28 defect structures with PBEsol, and then, with r²SCAN+rVV10, the best at each charge that the defect held. A relaxation stops, often at its first step in the second functional, once it is predicted to gain under 4 meV more in the first or 8 meV in the second, and that gain is counted. One that runs out of steps may have up to 50 meV left. The size correction (after Kumagai and Oba) uses a static permittivity of 6.2 to 15.4 by axis.", "Only the nearest neighbours are listed, so longer bonds may be left out."], "caution": "Some of these results are doubtful; see the notes after them.", "structure": {"cell": {"a": 3.311, "b": 13.329, "c": 5.713}, "sites": [["W", "2a", 0, 0, 0], ["Mo", "2b", 0, 0.5, 0.4978], ["Se", "4e", 0, 0.1247, 0.3323], ["Se", "4e", 0, 0.3756, 0.8327]], "relaxed_in": "r²SCAN+rVV10", "starting_structure": "a calculated one from the Open Quantum Materials Database"}, "values": {"host_band_gap_eV": 1.49, "stable_charges": null, "transition_levels": [{"charges": "+1/0", "above_valence_band_eV": null, "below_conduction_band_eV": null}, {"charges": "0/-1", "above_valence_band_eV": 0.61, "below_conduction_band_eV": 0.88}, {"charges": "-1/-2", "above_valence_band_eV": 1.45, "below_conduction_band_eV": 0.04}]}, "ground_state": {"method": "r²SCAN+rVV10", "program": "our DFT code", "energy_above_hull_meV_per_atom": 6, "magnetic_order": "none"}, "notes_on_the_results": {"notes": ["VASP then ran DD-RSH-CAM on six of the defect's structures and on the perfect cell, with the atoms held. Those are the states that were stable in r²SCAN or might become so, and the hybrid hasn't tested any other charge. The valence-band top is the perfect cell's highest level, moved by r²SCAN's step from its k-point to the true top, and the gap of 1.5 eV is DD-RSH-CAM's by our DFT code. These values leave out spin–orbit coupling, which narrows the ground state's gap by 0.04 eV. DD-RSH-CAM's share of exact exchange falls from 100% at short range to 8% at long range, which is the inverse of the crystal's electronic permittivity, and is half way between at 0.4 Å. Where a band edge is made of d levels whose shell isn't full, DD-RSH-CAM's gap can be far too wide: by 1 to 3 eV in the monoxides from MnO to NiO (Liu et al., 2020, J. Phys.: Condens. Matter 32, 015502). In our tests it is 0.7 eV too wide in TiO₂, whose shell is empty, and in LiCoO₂, whose cobalt has no moment, it is 6.5 eV where HSE06 gives 4.2.", "A carrier is widely spread in the hybrid. In so small a cell its exchange with itself and the size correction then make its level too deep, so that isn't settled.", "As the Fermi level rises through the gap, the defect's charge seems to go from +1 to 0, then −1, then −2. (+1/0) isn't settled, and came out 0.28 eV above the valence-band top and 1.21 eV below the conduction-band bottom. (0/−1) lies 0.61 eV above the valence-band top and 0.88 eV below the conduction-band bottom. (−1/−2) lies 1.45 eV above the valence-band top and 0.04 eV below the conduction-band bottom.", "Counting from the valence-band top, the study from r²SCAN+rVV10's energies, in HSE06's gap of 1.5 eV, has (0/−1) at 0.72 eV; (−1/−2) at 1.28 eV. That puts (0/−1) 0.77 eV and (−1/−2) 0.22 eV below HSE06's conduction-band bottom.", "At a charge of +1, with one unpaired electron and 45% of the atoms' spin on two Mo, it has 4 Se at 2.54 Å and 2 Mo at 2.82 Å, where W had 6 Se at 2.53 Å (of which 2 Se are now 3.12 to 3.16 Å away), and lies 0.7 Å off the site. At a charge of 0, it has 4 Se at 2.53 Å and 2 Mo at 2.80 Å, where W had 6 Se at 2.53 Å (of which 2 Se are now 3.10 to 3.15 Å away), and lies 0.7 Å off the site. At a charge of −1, with one unpaired electron and 67% of the atoms' spin on three Mo, it has 4 Se at 2.54 Å, 1 W at 2.77 Å and 1 Mo at 2.79 Å, where W had 6 Se at 2.53 Å (of which 2 Se are now 3.17 Å away), and lies 0.7 Å off the site. At a charge of −2, it has 4 Se at 2.54 Å, 1 W at 2.78 Å and 1 Mo at 2.81 Å, where W had 6 Se at 2.53 Å (of which 2 Se are now 3.16 Å away), and lies 0.7 Å off the site.", "At a charge of +1 a carrier has a wide orbital, which in so small a cell gains up to 0.16 eV too much by exchange with itself, so it may be bound that much less.", "That near the conduction-band bottom, and at so high a charge, (−1/−2) may not lie in the gap at all, given the error of the correction for the cell's size. Not every starting structure settled in the search for a distortion that traps a hole at a charge of −2, so a lower state at a charge of −1 may have been missed.", "The remaining notes are on the crystal's structure and ground state.", "Another structure of this formula, one from the Materials Project in space group P-6m2, lies 5 meV per atom below the crystal.", "At its size, the gap in r²SCAN+rVV10 is typically 20 to 40% too narrow, by our tests, and can be under half the real one."]}, "run_times": {"this_property": ["Our DFT code, r²SCAN DFPT permittivity and Born charges with their ground state (6 atoms, 144 k-points, further k-points of its own for the field's response): 24 s on 16 vCPUs (AMD EPYC).", "Our DFT code, RPA@r²SCAN dielectric matrix at one q-point with its ground state (6 atoms, 6 k-points, 1,132 empty bands, 150 eV screening cutoff): 29 s on 16 vCPUs (AMD EPYC).", "Our DFT code, DD-RSH-CAM single point (6 atoms, 144 k-points): 51 s on 16 vCPUs (AMD EPYC).", "Our DFT code, DD-RSH-CAM's screened stand-in single point with band energies (6 atoms, 144 k-points, bands at 4 k-points): 97 s on 16 vCPUs (AMD EPYC).", "Our DFT code, r²SCAN single point, 2 runs (6 atoms): 8 s (80 k-points) and 12 s (360 k-points) on 4 vCPUs (AMD EPYC).", "Our DFT code, r²SCAN single point with band energies, 4 runs (6 atoms): from 9 s (80 k-points, bands at 10 k-points) to 15 s (80 k-points, bands at 100 k-points) on 4 vCPUs (AMD EPYC), summing to 47 s.", "Our DFT code, HSE06 single point with band energies (6 atoms, 144 k-points, bands at 4 k-points): 81 s on 16 vCPUs (AMD EPYC).", "Our DFT code, r²SCAN DFPT Γ-point phonons, permittivity and Born charges with their ground state (6 atoms, 144 k-points, further k-points of its own for the field's response): 37 s on 16 vCPUs (AMD EPYC).", "pydefect, finite-size charge corrections, 33 runs: 2 to 3 s each on 4 vCPUs, summing to 78 s.", "Its runs, timed or not, include those on the perfect crystal, and the semilocal search for the defect's structures."]}}